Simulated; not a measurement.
{"subject": "Segregation of Cu in place of Si, at charge 0, to the Σ5 (001) twist boundary of Si (diamond)", "series": ["Guests in place of Si at the Σ5 (001) twist boundary of Si (diamond), in which the guest or its charge changes", "Cu in place of Si, at charge 0, at the grain boundaries of Si (diamond), in which the boundary changes"], "method": "Plane-wave PAW r²SCAN, at a cutoff of 450 eV, with no spin–orbit coupling, zero-point energy or entropy. The periodic cell has 252 sites and one guest for every 1.48 nm² of the boundary, 12.2 Å from its images. Its size is fixed, and its second boundary is 15.7 Å away. The learned potential PET-MAD proposed forms at the boundary from 96 starts. r²SCAN relaxed 10 of those forms, mostly the likeliest to be lowest, and then 9 distortions of its lowest. The perfect crystal, in a cell of 216 sites, was searched likewise. Throughout, the perfect crystal included, the guest replaces one Si atom. It may prefer another sort of site, which isn't compared here. The boundary has more symmetry than the whole cell, so some of the forms that were relaxed may be near copies. Only the lowest of any that match is listed. A guest beside a vacancy wasn't tried, and a large one may lie lower there. Relaxations ran to 0.015 eV/Å, looser than the program's default, on 4 k-points with a Gaussian smearing of 0.01 eV. Each energy is a single point, with a search for lower electronic states, extrapolated to no smearing. The other cells' meshes are about as dense. The other methods are such single points on r²SCAN's lowest structures, scaled to their own volume of Si: HSE06 (360 eV, lengths × 0.999), DD-PBE0 (360 eV, lengths × 1.0024) and PBEsol (360 eV, lengths × 0.9978). DD-PBE0 is the dielectric-dependent hybrid, with 8.5% of exact exchange, from r²SCAN's ε∞ of the crystal. The hybrids' search is the program's lighter one, without its test of stability. Levels are one-electron energies, averaged over the k-points and counted from the perfect crystal's valence edge in the same method. Up to four near the gap are listed, if they lie in it or have a fifth of their weight near the guest. Neighbours are an element's atoms up to 1.25 times as far as its nearest. A segregation energy is a form's energy less that of the guest's lowest form in the perfect crystal, so a negative one means that the boundary binds it. Whether the guest would dissolve or precipitate isn't tested.", "known_errors": "In our tests on 11 cases in semiconductors, twice the area moved the lowest segregation energy by 0.02 eV on average (5% of the mean size, and at most 0.15 eV). Harder searches on other potentials found a form over 0.05 eV lower, in the bulk or at the boundary, in none of 20 random cases.", "lab_check": "Too few measurements could be compared to pass or fail our segregation energies in semiconductors. The mean error of r²SCAN was 0.62 eV for 3 enthalpies in polycrystalline Si (52% of their size, with all of ours too weakly bound). The median of three of our higher-energy boundaries stood for a polycrystal.", "clean_boundary": {"method": "r²SCAN", "crystal": "diamond", "sigma": 5, "disorientation_deg": 36.87, "energy_J_m2": 0.833, "excess_volume_A": -0.2, "work_of_separation_J_m2": 2.68, "roomiest_hole_radius_A": 2.56, "roomiest_hole_radius_in_the_bulk_A": 2.36, "repeat_in_coincidence_cells": 1, "found_by": "A search of 7,243 trials on interatomic potentials, ranked by the learned PET-MAD, varied the grains' slide, the boundary's number of atoms and its repeat, at the crystal's composition. r²SCAN relaxed the lowest candidates, and this is the lowest of those that ended soundly, or the simplest that ties with it. Another form lies within 3% of its energy."}, "gap_of_the_perfect_crystal_eV": {"r²SCAN": 0.77, "HSE06": 1.14, "DD-PBE0": 0.99, "PBEsol": 0.47}, "in_the_perfect_crystal": [{"form": "in place of Si", "r²SCAN": {"site_without_the_guest": {"neighbours": "4 Si at a mean 2.36 Å", "Voronoi_volume_A3": 20.2}, "guest_to_neighbours_A": {"Si": [2.32, 2.32, 2.32, 2.32]}, "guest_Voronoi_volume_A3": 19.4, "largest_move_of_the_host_A": 0.04, "guest_Bader_charge_e": -0.32, "guest_Hirshfeld_moment_muB": 0.5, "cell_moment_muB": 3.0, "levels": [{"eV": 0.04, "filling": 1.0, "share_on_the_guest": 0.09, "share_within_3.2_A": 0.25}, {"eV": 0.3, "filling": 0.0, "share_on_the_guest": 0.17, "share_within_3.2_A": 0.47}, {"eV": 0.37, "filling": 0.0, "share_on_the_guest": 0.17, "share_within_3.2_A": 0.46}, {"eV": 0.41, "filling": 0.0, "share_on_the_guest": 0.16, "share_within_3.2_A": 0.45}]}, "HSE06": {"guest_Hirshfeld_moment_muB": 0.51, "levels": [{"eV": 0.02, "filling": 1.0, "share_on_the_guest": 0.07, "share_within_3.2_A": 0.22}, {"eV": 0.62, "filling": 0.0, "share_on_the_guest": 0.16, "share_within_3.2_A": 0.49}, {"eV": 0.69, "filling": 0.0, "share_on_the_guest": 0.16, "share_within_3.2_A": 0.48}, {"eV": 0.72, "filling": 0.0, "share_on_the_guest": 0.16, "share_within_3.2_A": 0.48}]}, "DD-PBE0": {"guest_Hirshfeld_moment_muB": 0.49}, "PBEsol": {"guest_Hirshfeld_moment_muB": 0.35}}], "at_the_boundary": [{"form": "in place of Si, 1.8 Å from the plane (the tightest site)", "r²SCAN": {"site_without_the_guest": {"neighbours": "4 Si at a mean 2.33 Å", "Voronoi_volume_A3": 18.9}, "guest_off_that_site_A": 0.55, "guest_to_neighbours_A": {"Si": [2.27, 2.3, 2.33, 2.39, 2.49, 2.7]}, "guest_Voronoi_volume_A3": 16.5, "largest_move_of_the_host_A": 0.52, "guest_Bader_charge_e": -0.36, "guest_Hirshfeld_moment_muB": 0.11, "cell_moment_muB": 1.0, "levels": [{"eV": -0.08, "filling": 1.0, "share_on_the_guest": 0.1, "share_within_3.2_A": 0.42}, {"eV": 0.29, "filling": 0.0, "share_on_the_guest": 0.11, "share_within_3.2_A": 0.5}, {"eV": 0.84, "filling": 0.0, "share_on_the_guest": 0.08, "share_within_3.2_A": 0.37}, {"eV": 0.93, "filling": 0.0, "share_on_the_guest": 0.07, "share_within_3.2_A": 0.29}], "segregation_energy_eV": -1.1}, "HSE06": {"guest_Hirshfeld_moment_muB": 0.11, "levels": [{"eV": -0.01, "filling": 1.0, "share_on_the_guest": 0.09, "share_within_3.2_A": 0.44}, {"eV": 0.61, "filling": 0.0, "share_on_the_guest": 0.11, "share_within_3.2_A": 0.51}, {"eV": 1.2, "filling": 0.0, "share_on_the_guest": 0.08, "share_within_3.2_A": 0.37}, {"eV": 1.3, "filling": 0.0, "share_on_the_guest": 0.06, "share_within_3.2_A": 0.28}]}, "DD-PBE0": {"guest_Hirshfeld_moment_muB": 0.11}, "PBEsol": {"guest_Hirshfeld_moment_muB": 0.1}}, {"form": "in place of Si, 1.9 Å from the plane", "r²SCAN": {"site_without_the_guest": {"neighbours": "4 Si at a mean 2.33 Å", "Voronoi_volume_A3": 18.9}, "guest_off_that_site_A": 0.55, "guest_to_neighbours_A": {"Si": [2.27, 2.3, 2.33, 2.39, 2.49, 2.71]}, "guest_Voronoi_volume_A3": 16.5, "largest_move_of_the_host_A": 0.52, "guest_Bader_charge_e": -0.36, "guest_Hirshfeld_moment_muB": 0.11, "cell_moment_muB": 1.0, "levels": [{"eV": -0.08, "filling": 1.0, "share_on_the_guest": 0.1, "share_within_3.2_A": 0.42}, {"eV": 0.29, "filling": 0.0, "share_on_the_guest": 0.11, "share_within_3.2_A": 0.49}, {"eV": 0.83, "filling": 0.0, "share_on_the_guest": 0.08, "share_within_3.2_A": 0.36}, {"eV": 0.92, "filling": 0.0, "share_on_the_guest": 0.07, "share_within_3.2_A": 0.29}], "segregation_energy_eV": -1.09}}, {"form": "in place of Si, 2.9 Å from the plane", "r²SCAN": {"site_without_the_guest": {"neighbours": "4 Si at a mean 2.35 Å", "Voronoi_volume_A3": 20.6}, "guest_to_neighbours_A": {"Si": [2.31, 2.31, 2.33, 2.35]}, "guest_Voronoi_volume_A3": 20.1, "largest_move_of_the_host_A": 0.36, "guest_Bader_charge_e": -0.26, "guest_Hirshfeld_moment_muB": 0.17, "cell_moment_muB": 1.0, "levels": [{"eV": -0.04, "filling": 1.0, "share_on_the_guest": 0.14, "share_within_3.2_A": 0.37}, {"eV": 0.29, "filling": 0.0, "share_on_the_guest": 0.17, "share_within_3.2_A": 0.46}, {"eV": 0.74, "filling": 0.0, "share_on_the_guest": 0.12, "share_within_3.2_A": 0.33}, {"eV": 0.77, "filling": 0.0, "share_on_the_guest": 0.11, "share_within_3.2_A": 0.32}], "segregation_energy_eV": -0.98}}, {"form": "in place of Si, 3.0 Å from the plane", "r²SCAN": {"site_without_the_guest": {"neighbours": "4 Si at a mean 2.35 Å", "Voronoi_volume_A3": 20.6}, "guest_to_neighbours_A": {"Si": [2.31, 2.31, 2.33, 2.35]}, "guest_Voronoi_volume_A3": 20.1, "largest_move_of_the_host_A": 0.36, "guest_Bader_charge_e": -0.26, "guest_Hirshfeld_moment_muB": 0.17, "cell_moment_muB": 1.0, "levels": [{"eV": -0.05, "filling": 1.0, "share_on_the_guest": 0.14, "share_within_3.2_A": 0.38}, {"eV": 0.29, "filling": 0.0, "share_on_the_guest": 0.17, "share_within_3.2_A": 0.46}, {"eV": 0.73, "filling": 0.0, "share_on_the_guest": 0.12, "share_within_3.2_A": 0.33}, {"eV": 0.76, "filling": 0.0, "share_on_the_guest": 0.11, "share_within_3.2_A": 0.32}], "segregation_energy_eV": -0.98}}, {"form": "in place of Si, 3.0 Å from the plane (the roomiest site)", "r²SCAN": {"site_without_the_guest": {"neighbours": "4 Si at a mean 2.37 Å", "Voronoi_volume_A3": 20.8}, "guest_to_neighbours_A": {"Si": [2.34, 2.35, 2.35, 2.37]}, "guest_Voronoi_volume_A3": 20.3, "largest_move_of_the_host_A": 0.31, "guest_Bader_charge_e": -0.25, "guest_Hirshfeld_moment_muB": 0.17, "cell_moment_muB": 1.0, "levels": [{"eV": 0.01, "filling": 1.0, "share_on_the_guest": 0.15, "share_within_3.2_A": 0.41}, {"eV": 0.37, "filling": 0.0, "share_on_the_guest": 0.17, "share_within_3.2_A": 0.46}, {"eV": 0.52, "filling": 0.0, "share_on_the_guest": 0.15, "share_within_3.2_A": 0.43}, {"eV": 0.59, "filling": 0.0, "share_on_the_guest": 0.15, "share_within_3.2_A": 0.43}], "segregation_energy_eV": -0.86}}, {"form": "in place of Si, 2.9 Å from the plane", "r²SCAN": {"site_without_the_guest": {"neighbours": "4 Si at a mean 2.37 Å", "Voronoi_volume_A3": 20.8}, "guest_to_neighbours_A": {"Si": [2.33, 2.35, 2.35, 2.36]}, "guest_Voronoi_volume_A3": 20.2, "largest_move_of_the_host_A": 0.31, "guest_Bader_charge_e": -0.25, "guest_Hirshfeld_moment_muB": 0.17, "cell_moment_muB": 1.0, "levels": [{"eV": 0.02, "filling": 1.0, "share_on_the_guest": 0.15, "share_within_3.2_A": 0.4}, {"eV": 0.38, "filling": 0.0, "share_on_the_guest": 0.17, "share_within_3.2_A": 0.46}, {"eV": 0.52, "filling": 0.0, "share_on_the_guest": 0.15, "share_within_3.2_A": 0.43}, {"eV": 0.58, "filling": 0.0, "share_on_the_guest": 0.15, "share_within_3.2_A": 0.43}], "segregation_energy_eV": -0.85}}], "lowest_form": {"segregation_energy_eV": {"r²SCAN": -1.1, "HSE06": -1.21, "DD-PBE0": -1.1, "PBEsol": -1.07}, "agreement": "The methods agree on the sign. In r²SCAN, HSE06, DD-PBE0 and PBEsol the boundary binds the guest. They span 0.14 eV, or 12% of the largest."}, "structure": {"about": "The lowest form at the boundary, relaxed in r²SCAN, in Å, from the guest outwards. The boundary is normal to z.", "cell": [[8.608, 8.608, 0.0], [-8.608, 8.608, 0.0], [1.537, -4.303, 33.903]], "atoms": "Cu 0.00 0.00 0.00; Si 1.34 -0.83 1.63; Si -1.79 0.58 1.32; Si -0.35 1.66 -1.59; Si -1.47 -1.67 -0.88; Si 2.20 -0.98 -0.62; Si 0.48 -1.59 -2.13; Si -0.32 0.17 -3.42; Si -0.94 2.41 2.71; Si 2.44 0.78 2.87; Si -3.56 1.59 0.05; Si -2.20 3.05 -1.17; Si 1.45 3.09 -2.00; Si -2.77 -1.06 2.71; Si 0.74 -2.69 2.91; Si -1.73 -3.70 0.20; Si -3.13 -1.16 -2.47; Si 3.91 0.34 -1.55; Si 1.93 3.79 0.16; Si 3.29 2.50 1.51; Si 0.01 4.23 1.48; Si 3.36 -3.00 -0.35; Si 0.70 1.63 4.20; Si 0.04 -4.40 1.51; Si 2.94 1.73 -3.19; Si -1.06 -1.84 4.18; Si -3.57 -2.93 1.41; Si 0.95 -3.62 -3.22; Si -4.70 0.32 -1.57; Si 1.37 0.90 -4.73; Si -2.14 -0.72 -4.55; Si 4.92 1.70 0.08; Si -1.77 4.92 0.20; Si 1.99 -4.84 0.21; Si -0.19 -0.10 5.53; Si -2.73 3.86 -3.26; Si 4.13 -0.13 4.22; Si 4.30 -3.07 -2.63; Si -4.24 -3.14 -2.68; Si -2.64 3.30 4.16; Si 5.00 -2.86 1.40; Si -5.19 2.46 1.50; Si 2.78 -2.82 -4.46; Si -5.11 -3.14 -0.42; Si 1.45 -5.54 -1.93; Si 2.46 -3.56 4.24; Si -4.45 -0.13 4.12; Si 1.01 4.97 -3.34; Si -2.20 -5.58 -1.17; Si 5.51 -1.14 -2.42; Si -0.76 -4.30 -4.59; Si 2.12 -0.98 -5.89; Si -0.79 4.31 -4.59; Si -6.27 -1.18 -0.67; Si -2.68 -4.80 -3.30; Si 5.76 -1.03 2.79; Si 0.27 2.61 -5.93; Si 4.16 4.15 2.92; Si -1.46 -2.54 -5.94; Si 0.72 6.00 2.82; Si -4.06 2.58 -4.63; Si 1.54 3.37 5.55; Si 3.28 -1.83 5.59; Si 6.48 0.85 1.61; Si -5.68 1.74 -3.18; Si -3.58 1.59 5.50; Si 4.20 -4.45 2.91; Si -3.15 0.86 -5.94; Si -1.01 -6.08 2.85; Si -6.19 0.79 2.81; Si -1.87 -3.53 5.61; Si 4.55 2.55 -4.64; Si 2.42 5.10 4.20; Si -1.34 6.89 -0.94; Si 1.53 -0.96 6.90; Si -0.36 -7.00 -1.54; Si -1.89 0.76 6.92; Si 0.59 6.91 -2.17; Si -2.70 -5.24 4.26; Si -7.23 -0.78 1.42; Si 0.33 -1.75 -7.27; Si -1.41 1.68 -7.29; Si 5.03 1.61 5.56; Si -1.84 5.05 5.54; Si 1.55 -5.27 5.58; Si 2.85 5.77 -4.52; Si -5.31 -1.80 5.54; Si 6.48 -0.73 -4.52; Si -1.06 6.79 4.15; Si 3.28 2.49 6.89; Si 5.47 0.83 -5.93; Si -0.15 4.22 6.95; Si 8.14 0.07 0.28; Si 0.70 -6.99 4.19; Si 3.78 -0.09 -7.31; Si -0.15 -4.40 6.96; Si -3.61 -2.66 6.92; Si 3.72 4.24 -6.04; Si 1.97 3.43 -7.34; Si 0.28 -6.00 -5.93; Si -1.46 6.08 -5.93; Si 2.39 0.77 8.25; Si -0.54 -0.03 -8.65; Si -7.23 0.90 -4.71; Si -3.14 -3.44 -7.33; Si -1.04 2.49 8.30; Si 0.72 -2.67 8.30; Si -4.83 -0.07 -7.32; Si -2.76 -0.96 8.28; Si -6.47 -0.97 -5.90; Si -4.93 4.26 -5.99; Si 5.02 -2.70 6.89; Si 1.97 -5.17 -7.34; Si 2.85 1.66 -8.63; Si -0.27 8.71 -3.38; Si 1.16 -3.45 -8.69; Si -3.17 5.18 -7.30; Si -2.27 3.42 -8.62; Si 6.73 0.76 6.94; Si -3.98 -1.75 -8.74; Si 3.31 -6.14 6.89; Si 0.70 1.62 9.65; Si -1.03 -1.81 9.62; Si -7.06 -0.95 6.88; Si 0.33 6.86 -7.26; Si 4.63 -1.75 -8.74; Si 1.15 0.82 -10.05; Si 1.16 5.16 -8.68; Si 5.86 -0.98 8.26; Si 0.73 5.95 8.28; Si 4.15 -4.40 8.26; Si -0.19 -8.71 5.53; Si -2.26 -5.20 -8.64; Si -2.23 -0.87 -10.06; Si -6.20 0.76 8.25; Si -4.47 -4.39 8.27; Si -1.04 -6.12 8.32; Si 7.21 1.68 -7.28; Si 4.11 -0.12 9.59; Si -5.76 1.67 -8.64; Si 2.45 -3.53 9.65; Si -2.77 3.38 9.67; Si -4.50 -0.11 9.61; Si 2.88 -2.62 -10.06; Si -0.55 4.25 -10.00; Si -0.54 -4.37 -10.01; Si -0.19 -0.11 11.00; Si -4.01 2.55 -9.96; Si 2.44 5.09 9.66; Si 4.60 2.54 -9.96; Si -2.77 -5.22 9.67; Si 1.55 3.37 11.00; Si 2.03 -0.89 -11.41; Si 3.30 -1.81 11.04; Si -3.68 1.62 10.95; Si 0.28 2.54 -11.42; Si -1.87 -3.48 11.02; Si -1.35 -2.64 -11.35; Si -3.16 0.87 -11.39; Si 0.71 -6.99 9.65; Si 2.88 5.99 -10.06; Si 4.93 1.61 10.94; Si -0.53 8.58 -8.64; Si 1.55 -5.24 11.00; Si 7.59 -1.81 9.61; Si -5.31 -1.81 11.05; Si -1.94 0.82 12.28; Si 1.51 -1.01 12.37; Si -7.45 0.82 -10.05; Si 5.45 0.87 -11.38; Si 3.77 4.23 -11.37; Si -2.23 7.73 -10.05; Si 0.34 -1.81 -12.76; Si -1.35 5.97 -11.35; Si 0.29 -6.07 -11.43; Si 3.24 2.46 12.35; Si -1.50 1.76 -12.81; Si -4.84 4.23 -11.38; Si -0.17 4.21 12.38; Si -0.17 -4.40 12.38; Si -3.52 -2.57 12.43; Si -6.58 -0.89 -11.41; Si 3.77 -0.06 -12.76; Si 2.08 3.32 -12.75; Si 6.75 -3.48 11.02; Si -3.09 -3.45 -12.67; Si -4.84 -0.05 -12.76; Si 5.09 -2.57 12.43; Si 2.19 0.77 13.69; Si -1.11 2.50 13.68; Si 6.67 0.82 12.28; Si -0.75 -0.11 -13.99; Si -3.09 5.16 -12.67; Si -0.19 -8.72 11.00; Si 0.83 -2.81 13.78; Si -2.82 -0.70 13.81; Si 3.24 -6.14 12.36; Si -7.10 -1.01 12.37; Si 0.35 6.80 -12.76; Si 2.75 1.52 -14.16; Si 1.39 -3.51 -14.09; Si -6.53 3.32 -12.76; Si -3.92 -1.77 -14.07; Si 7.10 1.76 -12.81; Si -2.20 3.63 -14.19; Si -4.28 -4.45 13.60; Si 4.33 -4.44 13.60; Si 0.83 5.79 13.78; Si 5.79 -0.70 13.81; Si -1.11 -6.10 13.68; Si 1.39 5.10 -14.09; Si 0.27 1.24 15.01; Si -2.20 -4.98 -14.19; Si 0.91 0.67 -15.31; Si -5.85 1.52 -14.17; Si 3.95 0.12 15.00; Si 2.68 -3.65 14.93; Si -1.29 -0.43 15.63; Si -4.66 0.12 15.00; Si -2.31 -0.95 -15.53; Si 2.19 -7.84 13.70; Si -0.37 -4.17 -15.39; Si -0.37 4.43 -15.39; Si -0.14 -2.39 15.87; Si -3.92 6.83 -14.07; Si -2.72 -5.26 15.13; Si -0.75 8.49 -13.99; Si -5.93 -3.65 14.93; Si 3.53 -1.84 16.14; Si 3.31 5.56 -15.40; Si 0.06 2.47 -16.53; Si 0.27 -7.37 15.01; Si 3.72 1.92 -16.26; Si -3.73 3.88 -16.02; Si -0.81 -2.29 -16.75; Si -5.08 -1.84 16.14; Si 4.39 2.01 16.36; Si 5.89 -5.26 15.14; Si -4.88 1.92 -16.26; Si -7.70 0.67 -15.31; Si 4.88 3.89 -16.02; Si -5.29 5.56 -15.40; Si 7.32 -0.43 15.63; Si -1.75 -3.85 16.75; Si 2.56 3.45 16.76; Si -2.31 7.66 -15.53; Si 2.56 -5.16 16.76; Si -0.81 6.32 -16.75; Si 8.47 -2.39 15.87; Si 4.39 -6.59 16.36; Si 6.86 -3.85 16.76; Si -8.55 2.47 -16.53"}, "run_times": ["relaxations with the learned potential PET-MAD, which propose the guest's sites, 2 runs (216 to 252 atoms): 78 to 576 s each on 16 vCPUs (AMD EPYC).", "r²SCAN relaxation (216 atoms): 112 s on 8 vCPUs (AMD EPYC).", "r²SCAN relaxation, 10 runs (216 to 252 atoms): 10 to 80 s each on one H200.", "r²SCAN relaxation, 13 runs (216 to 252 atoms): 117 to 4,903 s each on 16 vCPUs (AMD EPYC).", "r²SCAN single point, with a search for lower electronic states, in the DFT code, 9 runs (216 to 252 atoms): 15 to 46 s each on one H200.", "r²SCAN band edges of the perfect crystal (2 atoms): 3 s on 16 vCPUs (AMD EPYC).", "HSE06 stresses of the perfect crystal, for its lattice, in the DFT code (2 atoms): 7 s on 16 vCPUs (AMD EPYC).", "HSE06 single point, with a search for lower electronic states, in the DFT code, 3 runs (216 to 252 atoms): 31 to 53 s each on one H100.", "HSE06 band edges of the perfect crystal (2 atoms): 5 s on 16 vCPUs (AMD EPYC).", "r²SCAN electronic permittivity of the perfect crystal (2 atoms): 3 s on 16 vCPUs (AMD EPYC).", "DD-PBE0 stresses of the perfect crystal, for its lattice, in the DFT code (2 atoms): 12 s on 16 vCPUs (AMD EPYC).", "DD-PBE0 single point, with a search for lower electronic states, in the DFT code, 4 runs (216 to 252 atoms): 31 to 49 s each on one H200.", "DD-PBE0 band edges of the perfect crystal (2 atoms): 5 s on 16 vCPUs (AMD EPYC).", "PBEsol stresses of the perfect crystal, for its lattice, in the DFT code (2 atoms): 3 s on 16 vCPUs (AMD EPYC).", "PBEsol single point, with a search for lower electronic states, in the DFT code, 4 runs (216 to 252 atoms): 13 to 27 s each on one H200.", "PBEsol band edges of the perfect crystal (2 atoms): 4 s on 16 vCPUs (AMD EPYC).", "r²SCAN relaxation, in which at least one calculation stopped for want of memory: 2,407 s on 16 vCPUs (AMD EPYC).", "r²SCAN relaxation, 11 runs (252 atoms): 10 to 101 s each on one H100.", "HSE06 single point, with a search for lower electronic states, in the DFT code (252 atoms): 37 s on one H200."]}